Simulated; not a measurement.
{"material": "P4₂/mnm TaO₂(100) on Cmcm NiB(010)", "family": "joints between two conductors", "design": {"substrate": "NiB", "film": "TaO2", "fit": 1}, "method": "One abrupt interface between two stoichiometric slabs in vacuum, at 0 K, with the film strained to the substrate. Indices are on the axes of each space group's standard setting. Each crystal was relaxed beforehand in r²SCAN+rVV10 in VASP. The learned potential PET-MAD ranked its faces and endings, and with D3 chose the arrangement, and but for magnetic metals and some other magnets set the film's thinning and inner displacements and each slab's far face, which DFT holds as they are. r²SCAN+rVV10 in our DFT code (PAW, 480 eV, dipole correction) relaxed up to 6 Å on each side of the interface, and the same atoms of each slab alone, for up to three pairs of endings. The values are those of the pair with the highest work of separation less the cost of its two cuts, which is the potential's less what the bare slabs gain in DFT.", "check_against_measurements": {"summary": "The works were compared with published values for 30 pairs. The 6 pairs of solid elements, whose values rest on estimated surface energies, were 0.27 J/m² off (root mean square), but the 24 of a metal on a carbide, nitride or boride, mostly measured as liquid drops and then raised by 28% (the median by which the solid metals' calculated surface energies exceed their liquids' measured surface tensions), were 1.3 J/m² too high on average, and their differences hardly beat predicting none (1.15 against 1.26 J/m²). The work functions of 41 faces, nearly all of elements, were 0.31 eV off, and 0.11 eV too low on average. Works between other compounds, and the distance, are unchecked. About a fifth of the library was added after this comparison: most of its magnets, ordered alloys and semimetals, every crystal of over 24 atoms, and those with Pr, Nd or a noble gas.", "properties": {"work of separation": {"bar": "missed, with an error in a change of 1.18 J/m², against a bar of 0.45 and 1.44 for predicting no change", "least_change_taken_as_resolved": "1.45 J/m²"}, "contact potential": {"bar": "missed, with an error in a change of 0.41 eV, against a bar of 0.30 and 0.82 for predicting no change", "least_change_taken_as_resolved": "0.45 eV"}}}, "warnings": ["Nothing tests how far the two crystals would react in time, or whether this interface could be grown. Other faces, endings or oxygen contents can give very different values."], "caution": "Some of these results are doubtful; see the notes after them.", "substrate": {"formula": "NiB", "space_group": "Cmcm", "lattice_lengths_A": [2.908, 7.304, 2.959], "face": "(010)", "cells_in_the_ending": 1, "outer_planes_before_relaxing": "Ni, B at 0.6 Å, B at 1.6 Å, Ni at 2.1 Å", "on_the_relaxed_bare_face": "each element's outermost atom lies at a depth of 0.0 Å for Ni and 0.4 Å for B", "bare_work_function_eV": 5.14}, "film": {"formula": "TaO2", "space_group": "P4_2/mnm", "lattice_lengths_A": [4.948, 4.948, 2.853], "face": "(100)", "cells_in_the_ending": 1, "outer_planes_before_relaxing": "O, Ta at 1.1 Å, O at 2.1 Å, O at 2.5 Å", "on_the_relaxed_bare_face": "each element's outermost atom lies at a depth of 0.0 Å for O and 1.2 Å for Ta", "note": "The lattice lengths are the unstrained crystal's, and the bare levels the strained film's.", "bare_work_function_eV": 4.11}, "fit": "3 cells of TaO₂(100) on 5 of NiB(010), with [001] along [100], in 43.0 Å² and 105 atoms; the film is strained by +1.9% and −0.3% in the plane and −1.0% along its normal", "values": {"work_of_separation_J_per_m2": 1.72, "shortest_distance_across_A": 1.87, "contact_potential_eV": -1.02}, "standard_errors": {}, "definitions": {"work_of_separation_J_per_m2": "The energy to part the interface into two relaxed slabs, with the film still strained.", "shortest_distance_across_A": "The shortest distance between an atom of the substrate and one of the film.", "contact_potential_eV": "The film's work function less the substrate's, on the bare faces that join."}, "search": ["the learned potential PET-MAD, with D3's dispersion, relaxed 32 placings, and has a work of separation of 1.62 J/m² for this one", "NiB ends, before relaxing and in one cell of its face, in Ni, B at 0.6 Å, B at 1.6 Å, Ni at 2.1 Å", "TaO₂ ends, before relaxing and in one cell of its face, in O, Ta at 1.1 Å, O at 2.1 Å, O at 2.5 Å"], "other_endings": [], "bonding": "shortest distance across 1.87 Å (O–Ni, the film's atom first); contacts within 1.17 times their covalent radii and 0.7 Å of both atoms' shortest: O–Ni 4.6 per nm² at 1.87–1.93 Å, Ta–B 7.0 per nm² at 2.49–2.79 Å, Ta–Ni 13.9 per nm² at 2.62–3.01 Å", "structure": {"cell_A": [[2.908, 0.0, 0.0], [0.0, 14.795, 0.0], [0.0, 0.0, 35.84]], "symbols": "Ni B B Ni Ni B B Ni Ni B B Ni Ni B B Ni Ni B B Ni Ni B B Ni Ni B B Ni Ni B B Ni Ni B B Ni Ni B B Ni Ni B B Ni Ni B B Ni Ni B B Ni Ni B B Ni Ni B B Ni O Ta O O Ta O O Ta O O Ta O O Ta O O Ta O O Ta O O Ta O O Ta O O Ta O O Ta O O Ta O O Ta O O Ta O O Ta O", "substrate_atoms": 60, "positions_from_the_learned_potential_A": [[0.0, 0.74, 6.89], [1.45, 2.22, 7.3], [1.45, 0.74, 8.33], [2.91, 2.22, 8.94], [1.45, 0.74, 10.43], [0.0, 2.22, 10.99], [0.0, 0.72, 12.0], [1.46, 2.18, 12.53], [0.0, 0.67, 14.1], [1.46, 2.16, 14.57], [1.46, 0.72, 15.76], [0.0, 2.36, 15.99], [0.0, 3.7, 6.89], [1.45, 5.18, 7.3], [1.45, 3.7, 8.33], [2.91, 5.18, 8.94], [1.45, 3.7, 10.43], [0.0, 5.18, 10.99], [2.91, 3.7, 11.96], [1.46, 5.2, 12.52], [2.91, 3.72, 13.96], [1.45, 5.22, 14.56], [1.45, 3.72, 15.47], [2.91, 5.14, 16.07], [0.0, 6.66, 6.89], [1.45, 8.14, 7.3], [1.45, 6.66, 8.33], [2.91, 8.14, 8.94], [1.45, 6.66, 10.43], [0.0, 8.14, 10.99], [0.0, 6.67, 11.99], [1.46, 8.15, 12.56], [0.0, 6.69, 14.05], [1.46, 8.12, 14.68], [1.46, 6.62, 15.69], [2.91, 8.18, 16.17], [0.0, 9.62, 6.89], [1.45, 11.1, 7.3], [1.45, 9.62, 8.33], [2.91, 11.1, 8.94], [1.45, 9.62, 10.43], [0.0, 11.1, 10.99], [0.0, 9.62, 11.99], [1.46, 11.11, 12.55], [0.0, 9.61, 14.04], [1.46, 11.09, 14.58], [1.46, 9.62, 15.67], [0.0, 11.0, 16.07], [0.0, 12.58, 6.89], [1.45, 14.06, 7.3], [1.45, 12.58, 8.33], [2.91, 14.06, 8.94], [1.45, 12.58, 10.43], [0.0, 14.06, 10.99], [0.0, 12.58, 12.01], [1.46, 14.04, 12.58], [0.0, 12.6, 14.1], [1.46, 14.01, 14.77], [1.46, 12.5, 15.73], [0.0, 14.08, 16.33], [0.0, 10.79, 28.95], [1.45, 11.2, 27.73], [2.91, 7.49, 26.98], [1.45, 9.84, 26.4], [0.0, 8.71, 25.35], [1.46, 7.59, 24.37], [2.91, 10.1, 23.95], [1.46, 11.16, 22.9], [0.0, 7.34, 22.1], [1.45, 9.67, 21.46], [2.91, 8.7, 20.33], [1.45, 7.35, 20.04], [0.0, 10.24, 19.07], [1.46, 11.48, 18.21], [0.0, 7.84, 18.16], [0.0, 5.86, 28.95], [1.45, 6.26, 27.73], [2.91, 2.56, 26.98], [1.45, 4.9, 26.4], [0.0, 3.78, 25.35], [1.46, 2.66, 24.37], [2.91, 5.17, 23.95], [1.46, 6.22, 22.9], [0.0, 2.41, 22.02], [1.45, 4.77, 21.52], [0.0, 3.82, 20.46], [1.46, 2.69, 19.84], [0.0, 5.22, 19.07], [1.46, 6.42, 18.12], [0.0, 2.53, 17.86], [0.0, 0.93, 28.95], [1.45, 1.33, 27.73], [2.91, 12.42, 26.98], [1.45, 14.77, 26.4], [0.0, 13.64, 25.35], [1.46, 12.52, 24.37], [2.91, 0.24, 23.95], [1.46, 1.29, 22.9], [0.0, 12.32, 22.19], [1.45, 14.6, 21.53], [2.91, 13.56, 20.44], [1.45, 12.17, 20.19], [0.0, 0.41, 19.29], [1.46, 1.21, 18.1], [0.0, 12.93, 18.39]], "relaxed_positions_A": [[0.0, 0.74, 6.89], [1.45, 2.22, 7.3], [1.45, 0.74, 8.33], [2.91, 2.22, 8.94], [1.45, 0.74, 10.43], [0.0, 2.22, 10.99], [-0.0, 0.73, 12.01], [1.45, 2.19, 12.56], [-0.0, 0.7, 14.1], [1.45, 2.19, 14.61], [1.45, 0.72, 15.76], [-0.0, 2.32, 16.07], [0.0, 3.7, 6.89], [1.45, 5.18, 7.3], [1.45, 3.7, 8.33], [2.91, 5.18, 8.94], [1.45, 3.7, 10.43], [0.0, 5.18, 10.99], [2.91, 3.69, 11.97], [1.45, 5.18, 12.53], [2.91, 3.71, 14.01], [1.45, 5.2, 14.57], [1.45, 3.73, 15.55], [2.91, 5.2, 16.13], [0.0, 6.66, 6.89], [1.45, 8.14, 7.3], [1.45, 6.66, 8.33], [2.91, 8.14, 8.94], [1.45, 6.66, 10.43], [0.0, 8.14, 10.99], [-0.0, 6.67, 11.98], [1.45, 8.15, 12.57], [-0.0, 6.67, 14.03], [1.45, 8.15, 14.66], [1.45, 6.61, 15.62], [2.91, 8.16, 16.16], [0.0, 9.62, 6.89], [1.45, 11.1, 7.3], [1.45, 9.62, 8.33], [2.91, 11.1, 8.94], [1.45, 9.62, 10.43], [0.0, 11.1, 10.99], [-0.0, 9.62, 12.0], [1.45, 11.12, 12.57], [-0.0, 9.63, 14.06], [1.45, 11.11, 14.65], [1.45, 9.63, 15.7], [-0.0, 11.05, 16.2], [0.0, 12.58, 6.89], [1.45, 14.06, 7.3], [1.45, 12.58, 8.33], [2.91, 14.06, 8.94], [1.45, 12.58, 10.43], [0.0, 14.06, 10.99], [-0.0, 12.58, 12.01], [1.45, 14.04, 12.6], [-0.0, 12.59, 14.12], [1.45, 14.03, 14.78], [1.45, 12.53, 15.76], [-0.0, 14.12, 16.36], [-0.0, 10.84, 29.13], [1.45, 11.24, 27.92], [2.9, 7.54, 27.17], [1.45, 9.88, 26.58], [0.0, 8.76, 25.53], [1.46, 7.63, 24.56], [2.91, 10.15, 24.14], [1.45, 11.2, 23.09], [0.0, 7.36, 22.19], [1.45, 9.75, 21.71], [2.91, 8.77, 20.59], [1.45, 7.55, 19.99], [0.0, 10.23, 19.25], [1.45, 11.48, 18.34], [-0.0, 7.72, 18.04], [-0.0, 5.9, 29.13], [1.45, 6.31, 27.92], [2.9, 2.61, 27.17], [1.45, 4.95, 26.58], [0.0, 3.83, 25.53], [1.46, 2.7, 24.56], [2.91, 5.21, 24.14], [1.45, 6.27, 23.09], [0.0, 2.43, 22.16], [1.45, 4.85, 21.7], [0.0, 3.86, 20.61], [1.45, 2.74, 19.89], [0.0, 5.27, 19.21], [1.45, 6.35, 18.12], [0.0, 2.54, 17.93], [-0.0, 0.97, 29.13], [1.45, 1.38, 27.92], [2.9, 12.47, 27.17], [1.45, 14.81, 26.58], [0.0, 13.69, 25.53], [1.46, 12.57, 24.56], [2.91, 0.28, 24.14], [1.45, 1.34, 23.09], [0.0, 12.34, 22.32], [1.45, 14.65, 21.66], [2.91, 13.6, 20.56], [1.45, 12.23, 20.33], [0.0, 0.47, 19.41], [1.45, 1.22, 18.2], [0.0, 12.93, 18.56]], "largest_force_eV_per_A": 0.077}, "notes_on_the_results": {"warnings": ["The joined cell has rearranged, moving an atom of O in TaO₂ by 1.6 Å, and another search could end elsewhere."]}, "run_times": ["structure search with the learned potential PET-MAD and D3 (105 atoms): 236 s on 16 vCPUs (AMD EPYC).", "r²SCAN+rVV10 relaxation of a slab in our DFT code, 3 runs (45 to 105 atoms): 46 to 551 s each on 16 vCPUs (AMD EPYC, Intel Xeon).", "r²SCAN+rVV10 single point of a slab in our DFT code, 3 runs (45 to 105 atoms): 27 to 274 s each on 16 vCPUs (AMD EPYC)."]}